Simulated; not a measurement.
{"formula": "Be2PN3", "space_group": "Cmc2_1", "property": "point defect", "of": {"defect": "C on N's site", "site": ["N", "4a", 0, 0.3509, 0.8554]}, "method": {"name": "HSE06 supercell at one k-point, with the atoms held where r²SCAN left them after a search in PBEsol, and corrected for its size", "program": "VASP 6.6.1, with our DFT code for the band gap and the permittivities, and pydefect 0.10.1 for the correction"}, "notes": ["Charges from +1 to −1 were calculated, in a supercell of 96 atoms whose images lie 9.7 Å apart. There, at one mean-value k-point, away from Γ, VASP relaxed eleven defect structures with PBEsol, and then, with r²SCAN, the best at each charge that the defect held. A relaxation stops, often at its first step in the second functional, once it is predicted to gain under 4 meV more in the first or 8 meV in the second, and that gain is counted. One that runs out of steps may have up to 50 meV left. The size correction (after Kumagai and Oba) uses a static permittivity of 8.3 to 9.4 by axis. Of two sites it is on the one that is lowest at a charge of −1, by 1.33 eV in PBEsol. Its other charges were started only there, and on another site its levels may differ.", "Each charge's spin was chosen at a k-point that splits degenerate levels, and in PBEsol unless another came close there, so a higher one may be the true one. Only the nearest neighbours are listed, so longer bonds may be left out.", "The remaining notes are on the crystal's structure and ground state.", "The gap in r²SCAN is typically 20 to 30% too narrow, by our tests."], "caution": "Some of these results are doubtful; see the notes after them.", "values": {"host_band_gap_eV": 6.33, "stable_charges": [1, 0, -1], "transition_levels": [{"charges": "+1/0", "above_valence_band_eV": 0.29, "below_conduction_band_eV": 6.04}, {"charges": "0/-1", "above_valence_band_eV": 1.66, "below_conduction_band_eV": 4.67}]}, "structure": {"cell": {"a": 8.428, "b": 4.873, "c": 4.564}, "sites": [["Be", "8b", 0.1714, 0.1613, 0], ["P", "4a", 0, 0.3236, 0.484], ["N", "4a", 0, 0.3509, 0.8554], ["N", "8b", 0.16, 0.1733, 0.3794]], "relaxed_in": "r²SCAN", "starting_structure": "a calculated one, made by putting other elements into a structure from the Materials Project or the Crystallography Open Database and relaxing it with the learned potential PET-OMat"}, "ground_state": {"method": "r²SCAN", "program": "our DFT code", "energy_above_hull_meV_per_atom": 0, "magnetic_order": "none"}, "notes_on_the_results": {"notes": ["VASP then ran HSE06 on three of the defect's structures and on the perfect cell, with the atoms held. Those are the states that were stable in r²SCAN or might become so, and the hybrid hasn't tested any other charge. The valence-band top is the perfect cell's highest level, moved by r²SCAN's step from its k-point to the true top, and the gap of 6.3 eV is HSE06's by our DFT code.", "As the Fermi level rises through the gap, the defect's charge goes from +1 to 0, then −1. (+1/0) lies 0.29 eV above the valence-band top and 6.04 eV below the conduction-band bottom. (0/−1) lies 1.66 eV above the valence-band top and 4.67 eV below the conduction-band bottom.", "Counting from the valence-band top, the study from r²SCAN's energies, in the same gap, has (+1/0) at 0.57 eV; (0/−1) at 1.88 eV.", "At a charge of −1, it has 2 P at 1.69 Å and 2 Be at 1.79 Å, where N had 2 P at 1.70 Å and 2 Be at 1.84 Å. At a charge of 0, with one unpaired electron and 51% of the atoms' spin on one C, it has 2 P at 1.73 Å and 2 Be at 1.91 Å, where N had 2 P at 1.70 Å and 2 Be at 1.84 Å. At a charge of +1, with two unpaired electrons and 48% of the atoms' spin on one C, it has 2 P at 1.77 Å and 2 Be at 2.01 Å, where N had 2 P at 1.70 Å and 2 Be at 1.84 Å.", "In r²SCAN another spin lay about as low at a charge of +1. The hybrid wasn't run with that spin, so such a charge may be more stable than it seems here.", "HSE06 often makes so wide a gap too narrow, by a few tenths of an eV or, in the widest, by over 2 eV, so levels may lie further from one edge or both than is given, and one just inside the true gap may be missed."], "on_the_method": {"known_error": "Only two deep acceptors' levels were checked, which were 0.06 and 0.13 eV deeper than measured."}}, "run_times": {"this_property": ["Our DFT code, r²SCAN single point (12 atoms, 90 k-points): 3 s on 4 vCPUs (AMD EPYC 9R45).", "Our DFT code, HSE06 single point with band energies (12 atoms, 64 k-points, bands at 4 k-points): 15 s on 16 vCPUs (AMD EPYC).", "Our DFT code, r²SCAN single point with band energies (12 atoms, 216 k-points, bands at 4 k-points): 4 s on 4 vCPUs (AMD EPYC 9R45).", "Our DFT code, r²SCAN DFPT Γ-point phonons, permittivity and Born charges with their ground state (12 atoms, 90 k-points, further k-points of its own for the field's response): 14 s on 16 vCPUs (AMD EPYC).", "pydefect, finite-size charge corrections, 13 runs: 2 s each on 4 vCPUs, summing to 26 s.", "Its runs, timed or not, include those on the perfect crystal, and the semilocal search for the defect's structures."]}}